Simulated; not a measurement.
{"formula": "YIn3S6", "space_group": "P2_1/m", "property": "point defect", "of": {"defect": "N on S's site", "site": ["S", "2e", 0.9631, 0.25, 0.101]}, "method": {"name": "r²SCAN supercell at one k-point, searched from several starting structures in PBEsol, corrected for its size, and set against HSE06's band edges", "program": "VASP 6.6.1, with our DFT code for the band edges and the permittivity, and pydefect 0.10.1 for the correction", "known_error": "Twenty-four acceptors' levels were 0.26 eV from measured ones on average, and mostly too deep; formation energies were 0.5 eV off for Schottky and Frenkel pairs, nearly all in halides, and a like calculation of neutral oxygen vacancies was 0.8 eV off."}, "notes": ["N₂ is taken as no richer than at 1000 K and 1 bar, and all else is at 0 K.", "The remaining notes are on the crystal's structure and ground state.", "The gap in r²SCAN is typically 20 to 30% too narrow, by our tests."], "caution": "Some of these results are doubtful; see the notes after them.", "structure": {"cell": {"a": 10.85, "b": 3.852, "c": 11.221, "beta": 111.95}, "sites": [["Y", "2e", 0.2019, 0.25, 0.051], ["In", "2e", 0.334, 0.25, 0.4387], ["In", "2e", 0.5962, 0.25, 0.1692], ["In", "2e", 0.9824, 0.25, 0.7048], ["S", "2e", 0.1049, 0.25, 0.4515], ["S", "2e", 0.2396, 0.25, 0.7976], ["S", "2e", 0.5616, 0.25, 0.3961], ["S", "2e", 0.5895, 0.25, 0.9283], ["S", "2e", 0.7606, 0.25, 0.7449], ["S", "2e", 0.9631, 0.25, 0.101]], "relaxed_in": "r²SCAN", "starting_structure": "a calculated one from the Alexandria database"}, "values": {"host_band_gap_eV": 1.98, "stable_charges": [3, 2, 1, -1], "transition_levels": [{"charges": "+3/+2", "above_valence_band_eV": 0.15, "below_conduction_band_eV": 1.83}, {"charges": "+2/+1", "above_valence_band_eV": 0.6, "below_conduction_band_eV": 1.37}, {"charges": "+1/-1", "above_valence_band_eV": 1.01, "below_conduction_band_eV": 0.97}], "formation_energy_with_fermi_level_at_valence_band_top_eV": {"+3": 0.97, "+2": 1.12, "+1": 1.73, "0": 3.65, "-1": 3.75}, "formation_energy_with_fermi_level_in_mid_gap_eV": 2.72, "growth_for_these_energies": {"favours_the_defect": "most", "chemical_potentials_from_elements_at_0_K_eV": {"N": -1.03, "S": -1.03}, "in_equilibrium_with": ["the phases into which the crystal would decompose, in its place", "N₂ gas at 1000 K and 1 bar", "solid In₂S₃ from the Materials Project", "solid InS from the Materials Project"]}, "unpaired_electrons": {"+3": 0, "+2": 1, "+1": 0, "-1": 0}}, "ground_state": {"method": "r²SCAN", "program": "our DFT code", "energy_above_hull_meV_per_atom": 34, "magnetic_order": "none"}, "notes_on_the_results": {"notes": ["Charges from +3 to −1 were calculated, in a supercell of 60 atoms whose images lie 10.8 Å apart. There, at one mean-value k-point, away from Γ, VASP relaxed 18 defect structures with PBEsol, and then, with r²SCAN, the best at each charge that the defect held. A relaxation stops, often at its first step in the second functional, once it is predicted to gain under 4 meV more in the first or 8 meV in the second, and that gain is counted. One that runs out of steps may have up to 50 meV left. The size correction (after Kumagai and Oba) uses a static permittivity of 17 to 22 by axis. Of three sites it is on the one that is lowest at a charge of −1, by 0.12 and 0.29 eV in PBEsol. Its other charges were started only there, and on another site its levels may differ. Of the six sites that S has, only three were calculated.", "Aligned by the mean electrostatic potential, HSE06's valence-band top lies 0.37 eV below r²SCAN's, and its conduction-band bottom 0.03 eV above r²SCAN's, whose gap is 1.57 eV with the supercell's settings. Unless it is said below, a deep level stays put while those edges move, so its depth changes by that edge's shift.", "The level (+1/−1) takes more than one electron at once (negative U), and there the charge 0 lies 0.91 eV higher.", "At a charge of −1, it has 3 Y at 2.26 Å, 1 In at 2.44 Å and 2 S at 3.18 to 3.30 Å, where S had 3 Y at 2.75 to 2.85 Å, 2 In at 2.80 Å and 2 S at 3.29 Å (of which 1 In is now 3.36 Å away), and lies 0.3 Å off the site. At a charge of +1, it has 2 S at 1.80 to 3.27 Å, 2 Y at 2.31 to 2.63 Å and 1 In at 2.47 Å, where S had 3 Y at 2.75 to 2.85 Å, 2 In at 2.80 Å and 2 S at 3.29 Å (of which 1 Y is now 3.06 Å away and 1 In is now 4.03 Å away), and lies 0.9 Å off the site. At a charge of +2, with one unpaired electron and 65% of the atoms' spin on one N, it has 2 S at 1.72 to 3.04 Å and 2 Y at 2.40 Å, where S had 3 Y at 2.75 to 2.85 Å, 2 In at 2.80 Å and 2 S at 3.29 Å (of which 1 Y is now 3.33 Å away and 2 In are now 3.33 to 4.21 Å away), and lies 1.2 Å off the site. At a charge of +3, it has 2 S at 1.61 to 3.03 Å and 2 Y at 2.36 to 2.59 Å, where S had 3 Y at 2.75 to 2.85 Å, 2 In at 2.80 Å and 2 S at 3.29 Å (of which 1 Y is now 3.20 Å away and 2 In are now 3.32 to 4.13 Å away), and lies 1.2 Å off the site, and one S atom has moved 0.8 Å towards the defect's site, and two S have formed a bond of 2.37 Å.", "These energies put the crystal 34 meV per atom above its competing phases of other formulas, so it is taken as level with them, which narrows the chemical potentials' range or fixes them.", "That near the valence-band top, and at so high a charge, (+3/+2) may not lie in the gap at all, given the error of the correction for the cell's size.", "The level (+3/+2) lies inside r²SCAN's own valence band, and would leave the gap if it moved with that edge to HSE06's. Only the nearest neighbours are listed, so longer bonds may be left out."]}, "run_times": {"this_property": ["Our DFT code, r²SCAN single point (20 atoms, 24 k-points): 14 s on 4 vCPUs (Intel Xeon 6975P-C).", "Our DFT code, HSE06 single point with band energies (20 atoms, 30 k-points, bands at 3 k-points): 3.9 min on 16 vCPUs (AMD EPYC).", "Our DFT code, r²SCAN single point with band energies (20 atoms, 48 k-points, bands at 4 k-points): 21 s on 4 vCPUs (Intel Xeon).", "Our DFT code, r²SCAN DFPT Γ-point phonons, permittivity and Born charges with their ground state (20 atoms, 40 k-points, further k-points of its own for the field's response): 5.2 min on 4 vCPUs (AMD EPYC).", "pydefect, finite-size charge corrections, 18 runs: 2 s each on 4 vCPUs (Intel Xeon), summing to 36 s.", "Its runs, timed or not, include those on the perfect crystal, and any on an element, but not those behind its hull of competing phases."]}}